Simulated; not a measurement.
{"formula": "Sc6HfS8", "space_group": "Fm-3m", "property": "Bader charges", "method": {"name": "r²SCAN, with Bader's analysis of the density", "program": "our DFT code", "known_error": "In our tests on over 100 crystals, our DFT code's and VASP's mean charges of an element differed by 0.01 e in the median, and by about 0.3 e at most, in perchlorates, where our DFT code's match a calculation with all the electrons."}, "notes": ["Sites are numbered by element in the order of the structure's list, and are given only where an element's atoms differ by 0.05 e or more.", "A Bader charge is not an oxidation state: in a salt it's usually smaller, and in an alloy it also counts how the atoms share the space.", "Our own script averages the atoms' charges, and gives any maximum of the density on a bond between two like atoms of a non-metal or metalloid to those atoms.", "Electrons between the atoms, as in an electride, count as an atom's unless the density has a maximum there.", "The values leave out spin–orbit coupling."], "structure": {"cell": {"a": 10.366}, "sites": [["Sc", "24d", 0, 0.25, 0.25], ["Hf", "4a", 0, 0, 0], ["S", "8c", 0.25, 0.25, 0.25], ["S", "24e", 0.2504, 0, 0]], "relaxed_in": "r²SCAN", "starting_structure": "a calculated one from the Alexandria database"}, "values": {"mean_charges_e": {"Sc": 1.68, "Hf": 1.94, "S": -1.5}, "charges_of_unlike_sites_e": {"S1": -1.6, "S2": -1.47}, "mean_basin_volumes_Å3": {"Sc": 10.5, "Hf": 13.1, "S": 25.3}}, "ground_state": {"method": "r²SCAN", "program": "our DFT code", "energy_above_hull_meV_per_atom": 35, "magnetic_order": "none"}, "run_times": {"this_property": ["Our DFT code, r²SCAN single point with Bader charges (15 atoms, 7×7×7 k-mesh): 18 s on 4 vCPUs (AMD EPYC)."]}}